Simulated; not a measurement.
{"property": "core-level binding energies and their shifts (XPS)", "surface": "bare CoSi₂(111), ending in a Si–Co–Si trilayer", "species": "COS (carbonyl sulfide), adsorbed whole. Its C is bonded to 1 Co of the surface; its O is bonded to 1 Si of the surface; its S is bonded to 1 Si of the surface.", "structure_from": "r²SCAN+rVV10 in our DFT code relaxed it, after a search with a learned potential. It's the lowest structure found in which the adsorbate stays whole, but the search also met a lower product of a reaction. In that functional it lies at -1.34 eV from the clean slab and the free adsorbate.", "series": ["Core levels after adsorption of COS on bare silicides and aluminides, changing the compound"], "slab": "The slab was cut from the bulk crystal, with 3 Si–Co–Si trilayers. The lowest is held at the bulk's places. Here its cell has 54 Si, 27 Co, O, C and S in all, on 1.10 nm², which makes 0.91 of the added species per nm².", "definition": "A binding energy is the energy that takes one electron out of that atom's core shell, with the other electrons relaxed and the nuclei held, as in the main line of an X-ray photoelectron spectrum (XPS). It counts from the Fermi level. For a shift from a gas, the clean face's work function is added. A shift is this line less the other, so that a positive one is a higher binding energy. Its initial-state part is the change in the depth of the shell's Kohn–Sham level without a hole, and its final-state part is the rest, which is negative where the hole is better screened. Satellites, multiplets and vibrations are left out.", "method": "Plane-wave PAW DFT in VASP 6.6.1, in r²SCAN, RPBE and PBEsol, all on that one structure, with a cutoff of 450 eV, real-space projectors, Gaussian smearing of 0.15 eV, a shifted 3×3 mesh, and the Coulomb kernel cut off across the vacuum. The PAW files are Si_GW, Co, O, C and S_GW. Each energy is the difference of two self-consistent total energies, with and without the hole (ΔSCF). The hole is spherical and has no spin, and the rest of the core is frozen. The runs have no spin. The electron goes to the Fermi level. Our own classical correction, for a charge and its mirror image with the calculated dipole, takes out the repulsion of the hole's periodic images. Charges are Bader's, from critic2, and count the hole's own. They're only a rough guide to a shift, since a hole makes its atom's basin swell, and the border between two atoms of one element moves easily. So a species' gain of Bader electrons overstates what the hole draws from the slab, most of all where its atom is bonded to the surface. A bond here is a distance within about 0.4 Å of the sum of two covalent radii.", "scale": "The calculation gives only differences, so each functional is made to match one measured line of each element, which no shift depends on: S 2p3/2 at 170.2 eV in H2S gas (as given by Jolly, 1980); O 1s at 539.9 eV in H2O gas (as given by Ozaki et al., 2016); C 1s at 290.84 eV in CH4 gas (as given by Wang and Chong, 2025); Co 2p3/2 at 778.06 eV from the Fermi level in CoTe₂ (as given by Shelke et al., 2025); Si 2p3/2 at 107.1 eV in SiH4 gas (our estimate from the 107.3 eV that Ozaki et al., 2016 give for Si 2p, which we take for the doublet's centre).", "known_errors": "Our lab check was on faces of metals, clean and with atoms or small molecules. r²SCAN missed 19 measured shifts of the substrate's own top atoms by 0.07 eV on average, or 20% of their mean size (RPBE by 0.06 eV and PBEsol by 0.06 eV), and by 0.1 at most, and had the right sign in 15 of the 15 of 0.2 eV or more. It missed 34 binding energies by 0.20 eV on average, or 0.05% (RPBE by 0.26 eV and PBEsol by 0.27 eV), and by 0.7 at most. In a change of those from one species or surface to another it missed by 0.29 eV, or 23% of the changes' mean size. That met our own marks. It had no case like this one, with such a species on this sort of substrate, so these values' errors may be larger. The scale of Co is set in a metallic crystal, and carries over to other materials less well. On such scales r²SCAN's binding energies of gases were off from measurements by -0.1 to +0.1 eV for Sn, -1.2 to -0.3 eV for Ti, -1.1 to -0.3 eV for Cr, +0.3 to +0.4 eV for Fe and +0.2 to +0.9 eV for Co (at most 0.3%), and no other element was tested. A distance between such a line and another element's has that error too, and shifts between like compounds should be surer. On the molecules by which we chose the PAW files, r²SCAN's shifts differed on average from those of all-electron PySCF, whose whole core relaxes, by 0.29 eV for S (6%; 6 molecules; 0.05 eV in the final-state part alone), 0.03 eV for O (2%; 8 molecules; 0.05 eV in the final-state part alone), 0.05 eV for C (1%; 10 molecules; 0.03 eV in the final-state part alone), 0.04 eV for Co (5%; 2 molecules; 0.17 eV in the final-state part alone) and 0.18 eV for Si (7%; 6 molecules; 0.11 eV in the final-state part alone). In tests on Al, Cu or Ru, a line moved by 0.02 eV on average and 0.07 at most with the holes twice as far apart, at the same coverage (6 holes, in PBEsol); by 0.01 eV on average and 0.02 at most with a finer k-mesh (6 holes, in PBEsol); by 0.04 eV on average and 0.14 at most with a cutoff of 600 eV and exact projectors (6 holes, in r²SCAN). At the top of a tall species the holes' distance moved one by 0.11 eV. No thicker slab of a metal was tested. No shift of a surface species from a free molecule was checked against measurements, and such a one also has the error of the face's vacuum level. The lines are for this coverage, and include the field of the species in the other cells. In three PBEsol tests outside metals, a quarter of the coverage moved a line by 0.14 to 0.37 eV, or 14 to 27% of the species' change to the vacuum level. A line also depends on its structure: bonds 0.02 Å shorter moved one molecule's Hf 4f by 0.22 eV.", "substrate": {"about": "Its own lines are of a hole in a supercell of 81 atoms of the bulk crystal, at the slab's calculated lattice. The scales' crystals have lattices of their own, so even a pure metal's line can differ a little from the one that sets its scale.", "binding_energy_eV": {"Co 2p3/2": {"r²SCAN": 778.54, "RPBE": 778.61, "PBEsol": 778.59}, "Si 2p3/2": {"r²SCAN": 99.39, "RPBE": 99.5, "PBEsol": 99.58}}, "clean_face's_work_function_eV": {"r²SCAN": 5.29, "RPBE": 5.06, "PBEsol": 5.2}, "work_function_with_the_species_in_r²SCAN_eV": 5.2}, "lines": [{"line": "S 2p3/2", "atom": "S1", "which_is": "S in COS, bonded to C, and to Si of the surface", "atoms_like_it_with_itself": 1, "bond_lengths_ang": {"C": [1.73], "surface Si": [2.24]}, "height_over_the_clean_face's_outermost_heavy_atom_ang": 2.1, "binding_energy_eV": {"r²SCAN": 161.86, "RPBE": 161.9, "PBEsol": 161.98}, "shifts": [{"from": "free COS's S bonded to C", "eV": {"r²SCAN": -3.54, "RPBE": -3.62, "PBEsol": -3.52}, "initial-state_part_in_r²SCAN_eV": 0.28, "final-state_part_in_r²SCAN_eV": -3.82}], "in_r²SCAN": {"bader_charge_without_and_with_the_hole_e": [-0.34, -0.33], "species'_gain_of_bader_electrons_with_the_hole": 0.72, "correction_for_the_hole's_images_already_included_eV": -0.01}}, {"line": "O 1s", "atom": "O2", "which_is": "O in COS, bonded to C, and to Si of the surface", "atoms_like_it_with_itself": 1, "bond_lengths_ang": {"C": [1.31], "surface Si": [1.78]}, "height_over_the_clean_face's_outermost_heavy_atom_ang": 1.6, "binding_energy_eV": {"r²SCAN": 531.59, "RPBE": 531.58, "PBEsol": 531.72}, "shifts": [{"from": "free COS's O bonded to C", "eV": {"r²SCAN": -3.55, "RPBE": -3.64, "PBEsol": -3.5}, "initial-state_part_in_r²SCAN_eV": -0.04, "final-state_part_in_r²SCAN_eV": -3.51}], "in_r²SCAN": {"bader_charge_without_and_with_the_hole_e": [-1.32, -0.83], "species'_gain_of_bader_electrons_with_the_hole": 0.7, "correction_for_the_hole's_images_already_included_eV": -0.01}}, {"line": "C 1s", "atom": "C3", "which_is": "C in COS, bonded to O and S, and to Co of the surface", "atoms_like_it_with_itself": 1, "bond_lengths_ang": {"O": [1.31], "S": [1.73], "surface Co": [1.86]}, "height_over_the_clean_face's_outermost_heavy_atom_ang": 1.2, "binding_energy_eV": {"r²SCAN": 285.54, "RPBE": 285.47, "PBEsol": 285.67}, "shifts": [{"from": "free COS's C bonded to O and S", "eV": {"r²SCAN": -4.57, "RPBE": -4.5, "PBEsol": -4.37}, "initial-state_part_in_r²SCAN_eV": 0.09, "final-state_part_in_r²SCAN_eV": -4.66}], "in_r²SCAN": {"bader_charge_without_and_with_the_hole_e": [0.36, -0.47], "species'_gain_of_bader_electrons_with_the_hole": 1.07, "correction_for_the_hole's_images_already_included_eV": 0.0}}, {"line": "Co 2p3/2", "atom": "Co4", "which_is": "surface Co bonded to 7 Si, and to C of the species", "atoms_like_it_with_itself": 1, "bond_lengths_ang": {"Si": "2.29 to 2.37", "species C": [1.86]}, "height_over_the_clean_face's_outermost_heavy_atom_ang": -0.6, "binding_energy_eV": {"r²SCAN": 778.89, "RPBE": 778.93, "PBEsol": 778.91}, "shifts": [{"from": "the substrate's own line", "eV": {"r²SCAN": 0.35, "RPBE": 0.32, "PBEsol": 0.32}, "initial-state_part_in_r²SCAN_eV": 0.37, "final-state_part_in_r²SCAN_eV": -0.02}], "in_r²SCAN": {"bader_charge_without_and_with_the_hole_e": [-0.91, -0.68], "correction_for_the_hole's_images_already_included_eV": 0.0}}, {"line": "Si 2p3/2", "atom": "Si5", "which_is": "surface Si bonded to 3 Co and 2 Si, and to O of the species", "atoms_like_it_with_itself": 1, "bond_lengths_ang": {"Co": [2.22, 2.26, 2.32], "Si": [2.55, 2.6], "species O": [1.78]}, "height_over_the_clean_face's_outermost_heavy_atom_ang": 0.0, "binding_energy_eV": {"r²SCAN": 99.76, "RPBE": 99.81, "PBEsol": 99.89}, "shifts": [{"from": "the substrate's own line", "eV": {"r²SCAN": 0.37, "RPBE": 0.32, "PBEsol": 0.32}, "initial-state_part_in_r²SCAN_eV": 0.34, "final-state_part_in_r²SCAN_eV": 0.03}], "in_r²SCAN": {"bader_charge_without_and_with_the_hole_e": [1.15, 0.3], "correction_for_the_hole's_images_already_included_eV": 0.0}}, {"line": "Si 2p3/2", "atom": "Si6", "which_is": "surface Si bonded to 3 Co and 2 Si, and to S of the species", "atoms_like_it_with_itself": 1, "bond_lengths_ang": {"Co": [2.24, 2.27, 2.31], "Si": [2.56, 2.58], "species S": [2.24]}, "height_over_the_clean_face's_outermost_heavy_atom_ang": 0.0, "binding_energy_eV": {"r²SCAN": 99.46, "RPBE": 99.54, "PBEsol": 99.64}, "shifts": [{"from": "the substrate's own line", "eV": {"r²SCAN": 0.07, "RPBE": 0.04, "PBEsol": 0.06}, "initial-state_part_in_r²SCAN_eV": 0.12, "final-state_part_in_r²SCAN_eV": -0.05}], "in_r²SCAN": {"bader_charge_without_and_with_the_hole_e": [0.95, -0.06], "correction_for_the_hole's_images_already_included_eV": 0.0}}], "agreement_of_the_functionals": {"shifts_whose_sign_they_agree_on": 5, "shifts_whose_sign_they_disagree_on": 0, "other_shifts_within_0.1_eV_of_zero_in_one_or_more": 1, "their_mean_span": "0.09 eV, or 4% of the shifts' mean size"}, "clean_face's_top_atoms'_binding_energies_in_r²SCAN_eV": ["Si bonded to 3 Co and 3 Si, 0.0 Å deep: 98.54", "Co bonded to 7 Si, 0.7 Å deep: 778.24", "Si bonded to 4 Co and 3 Si, 1.4 Å deep: 99.23", "Si bonded to 4 Co, 2.9 Å deep: 99.33"], "structure": {"about": "In Å, with z along the outward normal. The atoms with lines are numbered, and the rest of the species and the slab's nearest atoms follow.", "cell_ang": [[11.259, 0.0, 0.0], [-5.629, 9.75, 0.0], [0.0, 0.0, 20.0]], "atoms": ["S1 0.00 0.00 0.00", "O2 -1.28 2.26 -0.47", "C3 -1.02 1.05 -0.92", "Co4 -1.40 0.67 -2.69", "Si5 -1.44 2.91 -2.12", "Si6 0.52 -0.49 -2.12", "Co -3.29 3.92 -2.82", "Co 0.47 -2.61 -2.84", "Co 0.46 3.92 -2.82", "Co 2.35 0.65 -2.82", "Si -3.31 -0.44 -2.10", "Si 0.47 1.74 -3.53", "Si -3.27 1.74 -3.53", "Si -1.41 -1.49 -3.53", "Si -1.40 0.66 -5.07", "Si -1.40 5.03 -3.54", "Si 2.38 -1.52 -3.53"]}, "run_times": ["the ground state of a slab in VASP, in PBEsol and then RPBE and then r²SCAN (84 atoms): 939 s on 16 vCPUs (AMD EPYC).", "a core hole of a slab in VASP, in PBEsol and then RPBE and then r²SCAN, 6 runs (84 atoms): 831 to 1,448 s each on 16 vCPUs (AMD EPYC, Intel Xeon)."]}